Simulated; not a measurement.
{"formula": "K2PdF4", "space_group": "C2/m", "property": "lattice thermal conductivity", "of": {"temperature_K": 300}, "method": {"name": "the phonons' Boltzmann equation with three-phonon, four-phonon and isotope scattering, and wave-like tunnelling between branches, on forces from r²SCAN", "program": "The DFT code, phono3py 4.13 and FourPhonon 1.3, with our own scripts for the force constants", "known_error": "In our test of r²SCAN near 300 K on 7 crystals with such strongly damped phonons, it was typically a factor of 1.4 from the measured value, and mostly too low."}, "notes": ["The crystal is taken as perfectly ordered, and any mixing of its elements on one kind of site, as in a solid solution, would usually lower the conductivity, and greatly if their masses differ widely.", "The conductivity is a mean over directions, for the perfect lattice as it is at 0 K, whether or not that survives to this temperature.", "The force constants were fitted to the forces in 206 randomly displaced supercells, with Born charges found by perturbation theory with r²SCAN.", "The strongest bonds set the cubic forces' share, which says little of a loosely held atom.", "The carriers' medians are weighted by the heat that each mode carries, and that of the free path needn't be the product of the other two. These medians follow whichever modes still carry the heat, so more scattering can raise them.", "Branches are counted from the lowest at each wavevector.", "The phonons' mesh has 1,638 wavevectors, and a listed mode's share of the heat is that of all its equivalent wavevectors together. The modes nearest Γ also stand for the longer waves that the mesh misses, so their shares, and those of the lowest frequencies, depend on the mesh. The four-phonon rates are sampled at random, so the lifetime and share of a mode that is scattered mostly that way can be far off.", "Tunnelling between branches is in the conductivity, and is left out of the shares of the heat and of the medians.", "Wavevectors q are in the reciprocal axes of the conventional cell.", "The remaining notes are on the crystal's structure and ground state.", "In our tests on compounds of Rh, Ir, Pd, Pt or Au with oxygen or a halogen, the gap in r²SCAN was typically 30 to 50% narrower than HSE06's, which may itself be too wide."], "caution": "Some of these results are doubtful; see the notes after them.", "structure": {"cell": {"a": 9.47, "b": 5.909, "c": 4.292, "beta": 91.38}, "sites": [["K", "4i", 0.3484, 0, 0.2787], ["Pd", "2a", 0, 0, 0], ["F", "8j", 0.1078, 0.2394, 0.2209]], "relaxed_in": "r²SCAN", "starting_structure": "a calculated one from the Materials Project"}, "values": {"conductivity_W_per_m_K": 1.7, "conductivity_by_axis_W_per_m_K": {"a": 1.4, "b": 2.1, "c": 1.5}, "principal_conductivities_W_per_m_K": [1.1, 1.9, 2.1], "isotopically_pure_conductivity_W_per_m_K": 1.7, "conductivity_in_100_nm_grains_W_per_m_K": 1.4, "conductivity_by_axis_within_one_100_nm_grain_W_per_m_K": {"a": 1.2, "b": 1.9, "c": 1.2}, "frequency_below_which_heat_is_carried_in_100_nm_grains_cm-1": {"50%": 53, "90%": 156}, "percent_of_heat_by_the_lowest_three_branches_in_100_nm_grains": 76, "lattice_thermal_diffusivity_mm2_per_s": 0.8, "isochoric_heat_capacity_MJ_per_m3_K": 2.14, "heat_carriers": {"median_free_path_nm": 9.1, "median_speed_km_per_s": 2.0, "median_lifetime_ps": 3.9, "percent_of_heat_capacity_that_carries_half_the_heat": 1.6}, "frequency_below_which_heat_is_carried_cm-1": {"50%": 46, "90%": 142}, "percent_of_heat_by_frequency_cm-1": {"0 to 25": 22, "25 to 50": 33, "50 to 75": 21, "75 to 100": 8, "100 to 125": 5, "125 to 150": 3, "150 to 175": 2, "175 to 200": 1, "200 to 225": 0, "225 to 250": 1, "over 250": 5}, "percent_of_heat_by_branch": {"1": 22, "2": 30, "3": 28, "4": 4, "5": 2, "6": 2, "7 to 21": 12}, "modes_that_carry_the_most_heat": [{"branch": 1, "at": "q = (0, 0, 1/13)", "equivalent_wavevectors": 2, "frequency_cm-1": 11, "speed_km_per_s": 2.0, "lifetime_ps": 130, "percent_of_heat": 3.0}, {"branch": 3, "at": "q = (0, 1/9, 0)", "equivalent_wavevectors": 2, "frequency_cm-1": 28, "speed_km_per_s": 4.5, "lifetime_ps": 23, "percent_of_heat": 2.7}, {"branch": 3, "at": "q = (0, 0, 1/13)", "equivalent_wavevectors": 2, "frequency_cm-1": 21, "speed_km_per_s": 3.5, "lifetime_ps": 24, "percent_of_heat": 1.6}, {"branch": 3, "at": "q = (1/7, 1/9, 0)", "equivalent_wavevectors": 4, "frequency_cm-1": 31, "speed_km_per_s": 4.1, "lifetime_ps": 10.0, "percent_of_heat": 1.6}, {"branch": 2, "at": "q = (0, 1/9, 1/13)", "equivalent_wavevectors": 4, "frequency_cm-1": 17, "speed_km_per_s": 2.2, "lifetime_ps": 33, "percent_of_heat": 1.5}, {"branch": 3, "at": "q = (1/7, 0, −1/13)", "equivalent_wavevectors": 2, "frequency_cm-1": 23, "speed_km_per_s": 3.0, "lifetime_ps": 31, "percent_of_heat": 1.3}, {"branch": 3, "at": "q = (0, 1/9, 1/13)", "equivalent_wavevectors": 4, "frequency_cm-1": 36, "speed_km_per_s": 4.2, "lifetime_ps": 7.8, "percent_of_heat": 1.3}, {"branch": 3, "at": "q = (1/7, 0, 0)", "equivalent_wavevectors": 2, "frequency_cm-1": 18, "speed_km_per_s": 3.8, "lifetime_ps": 19, "percent_of_heat": 1.2}], "heat_capacity_weighted_anharmonic_linewidth_percent_of_frequency": 5.6, "cubic_forces_at_classical_thermal_displacements_percent_of_harmonic": 24, "four_phonon_percent_of_heat_carrying_phonons_scattering": 19, "tunnelling_percent_of_conductivity": 14}, "ground_state": {"method": "r²SCAN", "program": "dft", "energy_above_hull_meV_per_atom": 0, "magnetic_order": "none"}, "notes_on_the_results": {"notes": ["The direction of the lowest principal value lies 42° from a.", "The conductivity would be 22% higher without four-phonon scattering, and 1% lower in the relaxation-time approximation.", "Our own correction for the longest sound waves, which phono3py's mesh samples poorly, gives 9% of the conductivity.", "The grains' walls are taken to scatter every phonon. The conductivity in grains includes 0.24 W/(m K) of tunnelling, which was calculated again with the walls' scattering added to the modes' widths. The values by axis within one grain include tunnelling.", "Tunnelling isn't calculated again for the mean values without four-phonon scattering and with one isotope of each element, but is held at 0.24 W/(m K).", "By the fitted force constants, the lowest optical mode at Γ is 117 cm⁻¹, moving the atoms mostly along c, with 65% of its kinetic energy on K and 35% on F; and the lowest mode of the waves that double the cell, at the zone-boundary point q = (1, 0, 0), is 45 cm⁻¹, moving the atoms mostly along c, with 49% of its kinetic energy on Pd, 27% on F and 24% on K. A mode can be low because its atoms are heavy, so these shares needn't show which atom is held most loosely.", "At 300 K its phonons are strongly damped. Heat then also shifts their frequencies, which is left out, and can change the value by a third or more.", "A separate calculation of its harmonic spectrum, by frozen waves, found no imaginary mode at its own wavevectors."]}, "run_times": {"this_property": ["Drawing of randomly displaced supercells: 1 s on 4 vCPUs (Intel Xeon).", "r²SCAN single point, 210 runs: from 7 s (21 atoms, 9 k-points) to 27 s (35 atoms, 12 k-points) on 4 vCPUs (AMD EPYC), summing to 47 min.", "r²SCAN DFPT permittivity and Born charges with their ground state (7 atoms, 120 k-points, further k-points of its own for the field's response): 11 s on 16 vCPUs (AMD EPYC).", "phono3py and FourPhonon, phonon Boltzmann transport with three-phonon scattering and randomly sampled four-phonon processes, after a fit of force constants to given forces (7 atoms, 1,638 three-phonon q-points): 7.3 min on 16 vCPUs (Intel Xeon).", "Together these used 5.1 vCPU-hours."]}}